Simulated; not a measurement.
{"material": "Ni₄B₃ on SiGe(110)", "family": "metallic compounds on silicon and germanium", "design": {"semiconductor": "SiGe", "face": "(110)", "contact": "Ni4B3"}, "name": "Ni₄B₃ on SiGe(110)", "semiconductor": "SiGe", "semiconductor_face": "(110)", "contact": "Ni4B3", "contact_structure": "relaxed from COD 1510942", "contact_space_group": "C2/c", "spin": "none, so any magnetic order is left out", "terminating_element": null, "segregated_element": null, "method": "Periodic cells of alternating semiconductor and contact, each with two interfaces and its own orientation of the contact, which takes the strain. The learned potential PET-MAD chose each cell's endings and arrangement. Our DFT code then relaxed all but the semiconductor's middle in r²SCAN (PAW, 480 eV). A barrier joins r²SCAN's Fermi level to the bulk's HSE06 band edges through the electrostatic potential in that middle, with spin–orbit coupling in the valence edge. It and the interface energy are means of the cell's two interfaces. The interface energy is against the bulk semiconductor and the strained contact, whose strain energy is the learned potential's, at the chemical potentials given, which are in the middle of any range that is left free, and against the pure element for any added atoms. That with no reservoir has each cell at the potentials that favour it least, of those that the two crystals allow. A relaxation has settled once its forces are under 0.12 eV/Å and the next step promises under 0.03 eV, or once they are under 0.35 eV/Å and two steps have gained under 0.03 eV.", "check_against_measurements": {"summary": "This method failed its comparison with measurements on such contacts. Against published barriers of 12 compound contacts on Si and Ge, half of them sputtered nitrides and most with one reading, it was 0.30 eV off (root mean square). The difference between two contacts was 0.36 eV off, which is worse than the 0.26 eV of predicting none, and had the right sign in only 7 of 18 pairs that differ by 0.2 eV or more. Three of the nitrides, including the worst miss, had an amorphous layer at the interface, which the calculation lacks, but it fails without them too. SiGe and interface energies are unchecked. So these values are this method's, and aren't known to be a real contact's.", "properties": {}}, "notes": ["every interface is clean and at 0 K; the search lets the outer 3 to 4 Å of each crystal mix, which for a reactive metal can take up most or all of the contact, as that may be only 11 Å thick", "the search is short and can miss the lowest arrangement, and the barriers have no image lowering or band bending", "the k-mesh is shifted to leave out the zone's centre, so states at a band's very edge aren't sampled; a negative barrier means that the Fermi level lies in the band, and its size is rough", "VASP supplied the band edges' small steps from the k-mesh to the true extrema, and the spin–orbit shift", "SiGe is an ordered crystal, which stands for the alloy with equal parts"], "electron_barrier_eV": 0.63, "hole_barrier_eV": 0.4, "hse06_band_gap_eV": 1.03, "interface_energy_J_per_m2": 0.77, "interface_energy_with_no_reservoir_J_per_m2": 1.07, "values_are": "means over the cells", "cells_without_a_result": 0, "barrier_standard_error_eV": 0.08, "barrier_standard_error_is": "from the 0.14 eV by which such a contact's cells usually scatter", "chemical_potentials_against_the_elements_eV": {"Si": 0.01, "Ge": 0.01, "Ni": -0.24, "B": -0.33}, "cells": [{"contact_face": "(001)", "contact_strains_percent": [3.9, -2.3], "area_angstrom2": 108.7, "formula": "B61Ge65Ni98Si67", "electron_barrier_eV": 0.67, "hole_barrier_eV": 0.37, "interface_energy_J_per_m2": 0.74, "k_mesh": [4, 2, 1], "largest_force_eV_per_angstrom": 0.063, "relaxation_settled": true, "thickest_mixed_layer_angstrom": 0.0, "contact_atoms": 159, "contact_atoms_over_3.6_angstrom_from_the_semiconductors": 90, "structure_from_the_learned_potential": {"lattice_angstrom": [[-7.841, 5.545, 0.0], [-3.921, -11.089, 0.0], [-1.088, 7.578, 37.906]], "species": ["Ni", "Ni", "Ni", "Ni", "Ni", "Ni", "Ni", "B", "B", "B", "B", "B", "B", "B", "Ni", "Ni", "Ni", "Ni", "Ni", "Ni", "Ni", "B", "B", "B", "B", "B", "B", "Ni", "Ni", "Ni", "Ni", "Ni", "Ni", "Ni", "Ni", "Ni", "Ni", "Ni", "Ni", "Ni", "Ni", "Si", "Si", "Si", "Ge", "Si", "Ge", "Ge", "Si", "Si", "Ge", "Ge", "Ge", "Ge", "Si", "Si", "Si", "Ge", "Si", "Si", "Ge", "Ge", "Si", "Ge", "Si", "Ge", "Ge", "Si", "Si", "Ge", "Si", "Ge", "Si", "Si", "Si", "Si", "Si", "Ge", "Ge", "Ge", "Ge", "Ge", "Si", "Si", "Si", "Si", "Si", "Ge", "Ge", "Ge", "Ge", "Ge", "Si", "Si", "Si", "Si", "Si", "Ge", "Ge", "Ge", "Ge", "Ge", "Si", "Si", "Si", "Si", "Si", "Ge", "Ge", "Ge", "Ge", "Ge", "Si", "Si", "Si", "Si", "Si", "Ge", "Ge", "Ge", "Ge", "Ge", "Si", "Si", "Si", "Si", "Si", "Ge", "Ge", "Ge", "Ge", "Ge", "Si", "Si", "Si", "Si", "Si", "Ge", "Ge", "Ge", "Ge", "Ge", "Ge", "Ge", "Si", "Si", "Ge", "Ge", "Ge", "Si", "Si", "Si", "Si", "Ge", "Ge", "Si", "Si", "Si", "Si", "Ge", "Ge", "Ge", "Ge", "Ge", "Ge", "Si", "Si", "Ge", "Ge", "Si", "Si", "Si", "Si", "Ni", "Ni", "Ni", "Ni", "Ni", "Ni", "Ni", "Ni", "Ni", "Ni", "Ni", "Ni", "Ni", "Ni", "B", "B", "B", "B", "B", "B", "Ni", "Ni", "Ni", "Ni", "Ni", "Ni", "Ni", "B", "B", "B", "B", "B", "B", "B", "Ni", "Ni", "Ni", "Ni", "Ni", "Ni", "Ni", "B", "B", "B", "B", "B", "B", "B", "Ni", "Ni", "Ni", "Ni", "Ni", "Ni", "Ni", "Ni", "Ni", "Ni", "Ni", "Ni", "Ni", "Ni", "B", "B", "B", "B", "B", "B", "B", "Ni", "Ni", "Ni", "Ni", "Ni", "Ni", "Ni", "B", "B", "B", "B", "B", "B", "B", "Ni", "Ni", "Ni", "Ni", "Ni", "Ni", "Ni", "B", "B", "B", "B", "B", "B", "B", "Ni", "Ni", "Ni", "Ni", "Ni", "Ni", "Ni", "Ni", "Ni", "Ni", "Ni", "Ni", "Ni", "Ni", "B", "B", "B", "B", "B", "B", "B"], "cartesian_positions_angstrom": [[-2.996, 0.2, -15.524], [-3.0, -7.723, -15.514], [-10.804, -6.153, -15.521], [-6.901, -6.939, -15.503], [-3.008, -3.788, -15.498], [-6.926, 0.982, -15.478], [-6.841, -3.021, -15.392], [-9.03, -7.065, -15.17], [-8.969, -3.103, -15.132], [-1.194, -0.728, -15.178], [-9.004, 0.83, -15.133], [-5.086, -7.843, -15.146], [-5.152, 0.013, -15.118], [-5.05, -3.884, -15.063], [-4.608, 2.08, -14.902], [-8.46, 2.89, -14.893], [-4.505, -9.777, -14.905], [-4.534, -1.889, -14.832], [-8.436, -5.051, -14.812], [-8.394, -1.105, -14.805], [-4.489, -5.836, -14.812], [-9.815, -2.199, -13.829], [-1.953, -3.763, -13.815], [-1.981, 0.237, -13.757], [-5.883, -6.888, -13.742], [-9.801, -6.137, -13.684], [-5.949, 0.983, -13.683], [-6.364, -8.868, -13.6], [-6.272, -4.872, -13.483], [-6.407, 3.023, -13.497], [-2.382, -1.716, -13.466], [-6.293, -0.984, -13.366], [-2.346, -5.764, -13.377], [-7.955, 4.971, -13.385], [-4.029, 0.246, -13.352], [-10.271, -4.202, -13.332], [-7.971, -7.082, -13.307], [-7.985, 1.004, -13.244], [-3.941, -3.73, -13.198], [-3.968, -7.806, -13.192], [-8.019, -3.032, -13.127], [-4.665, -9.797, -12.342], [-8.336, -5.132, -12.306], [-4.792, 2.087, -12.235], [-4.365, -5.766, -12.103], [-5.992, -3.074, -12.061], [-8.169, -0.925, -11.915], [-4.143, -1.505, -11.914], [-1.767, -3.279, -11.844], [-9.99, -2.618, -11.698], [-7.658, 3.65, -11.567], [-6.391, -7.529, -11.486], [-1.841, 1.143, -9.976], [-5.719, 1.365, -9.955], [-7.918, -5.342, -9.925], [-3.874, -0.198, -9.857], [-7.795, 0.068, -9.77], [-5.985, -3.95, -9.764], [-4.07, -5.402, -9.737], [-7.701, 5.34, -9.754], [-2.007, -4.217, -9.668], [-9.904, -4.045, -9.673], [-5.89, -8.406, -8.009], [-7.827, -6.922, -8.013], [-5.799, 2.708, -7.929], [-4.012, -6.926, -7.878], [-7.847, -1.328, -7.811], [-1.931, -2.77, -7.788], [-5.905, -2.7, -7.776], [-3.888, -1.405, -7.794], [-9.849, -2.674, -7.764], [-7.76, 4.078, -7.756], [-3.893, 0.009, -5.868], [-7.84, -5.587, -5.951], [0.016, 0.004, -5.871], [-3.964, -5.55, -5.892], [-7.833, 0.036, -5.855], [-5.909, -4.159, -5.876], [-5.842, 1.392, -5.9], [-1.978, -4.177, -5.86], [-1.948, 1.408, -5.93], [-9.788, -4.156, -5.875], [-5.881, -8.317, -3.921], [-5.881, -2.772, -3.921], [-9.802, -2.772, -3.921], [-1.96, -2.772, -3.921], [-5.881, 2.772, -3.921], [-3.921, -1.386, -3.921], [-7.841, -6.931, -3.921], [-7.841, 4.158, -3.921], [-3.921, -6.931, -3.921], [-7.841, -1.386, -3.921], [-3.921, -5.545, -1.96], [-3.921, 0.0, -1.96], [-7.841, 0.0, -1.96], [-11.762, -5.545, -1.96], [-7.841, -5.545, -1.96], [-1.96, 1.386, -1.96], [-5.881, -4.158, -1.96], [-9.802, -4.158, -1.96], [-1.96, -4.158, -1.96], [-5.881, 1.386, -1.96], [-1.96, -2.772, 0.0], [-5.881, -8.317, 0.0], [-5.881, 2.772, 0.0], [-9.802, -2.772, 0.0], [-5.881, -2.772, 0.0], [-3.921, -6.931, 0.0], [-3.921, -1.386, 0.0], [-7.841, -1.386, 0.0], [-7.841, 4.158, 0.0], [-7.841, -6.931, 0.0], [-11.762, -5.545, 1.96], [-3.921, -5.545, 1.96], [-7.841, -5.545, 1.96], [-7.841, 0.0, 1.96], [-3.921, 0.0, 1.96], [-1.96, -4.158, 1.96], [-1.96, 1.386, 1.96], [-5.881, 1.386, 1.96], [-9.802, -4.158, 1.96], [-5.881, -4.158, 1.96], [-9.802, -2.772, 3.921], [-1.96, -2.772, 3.921], [-5.881, -2.772, 3.921], [-5.881, 2.772, 3.921], [-5.881, -8.317, 3.921], [-7.841, 4.158, 3.921], [-3.921, -6.931, 3.921], [-7.841, -6.931, 3.921], [-7.841, -1.386, 3.921], [-3.921, -1.386, 3.921], [-7.804, 0.004, 5.868], [-0.026, -0.046, 5.932], [-3.914, 0.008, 5.863], [-7.884, -5.54, 5.893], [-3.913, -5.507, 5.851], [-9.848, -4.17, 5.861], [-1.924, -4.171, 5.892], [-5.894, -4.174, 5.887], [-5.867, 1.431, 5.957], [-1.959, 1.395, 5.876], [-3.842, -1.501, 7.72], [-7.811, -1.47, 7.752], [-5.918, -8.176, 7.738], [-9.858, -2.72, 7.76], [-3.936, -6.851, 7.813], [-7.898, 4.139, 7.959], [-7.893, -6.85, 7.918], [-5.838, -2.81, 7.866], [-1.918, -2.9, 7.941], [-5.892, 2.757, 8.034], [-3.792, -0.022, 9.537], [-9.947, -4.142, 9.637], [-6.001, -9.448, 9.688], [-7.814, -0.235, 9.754], [-0.188, 0.104, 9.875], [-7.869, -5.341, 9.825], [-3.945, -5.572, 9.851], [-5.823, 1.123, 9.923], [-1.843, -4.323, 9.95], [-5.778, -4.028, 9.946], [-6.864, 3.708, 11.482], [-3.017, -1.166, 11.52], [-8.273, -1.538, 11.742], [-10.029, -3.201, 11.828], [-6.305, -8.353, 11.938], [-4.541, -6.663, 11.945], [-8.535, -6.124, 12.007], [-0.884, 0.149, 12.248], [-5.085, -3.107, 12.235], [-4.992, 1.048, 12.294], [-8.926, 1.741, 12.3], [-4.231, -8.876, 13.068], [-2.872, 0.907, 13.153], [-2.928, -2.883, 13.224], [-10.551, -5.313, 13.238], [-2.651, -6.89, 13.249], [-6.587, -6.128, 13.235], [-6.82, 1.888, 13.281], [-6.763, -2.124, 13.333], [-4.532, -0.998, 13.328], [-8.31, -4.143, 13.359], [-4.267, 2.988, 13.351], [-8.307, 3.777, 13.487], [-4.383, -4.943, 13.54], [-8.319, -0.125, 13.57], [-6.306, -0.114, 13.677], [-2.367, -4.867, 13.696], [-6.294, -4.131, 13.696], [-6.217, 3.783, 13.78], [-2.365, -0.956, 13.774], [-10.14, -3.352, 13.863], [-0.994, 0.235, 14.779], [-8.792, -6.219, 14.818], [-4.947, 0.987, 14.805], [-4.901, -7.082, 14.794], [-4.957, -2.983, 14.872], [-8.901, 1.803, 14.887], [-8.816, -2.228, 14.892], [-6.987, -7.106, 15.043], [-7.04, 4.778, 15.122], [-3.129, 0.049, 15.1], [-7.077, 0.832, 15.135], [-3.167, -3.938, 15.132], [-7.048, -3.166, 15.137], [-3.1, -7.919, 15.139], [-6.539, -9.01, 15.405], [-2.579, -5.88, 15.469], [-6.488, -5.119, 15.466], [-2.606, -1.922, 15.506], [-6.508, -1.098, 15.501], [-6.518, 2.837, 15.527], [-10.405, -4.349, 15.527], [-3.95, -10.991, 16.573], [-7.843, -6.225, 16.575], [-3.934, -7.022, 16.538], [-7.87, 1.701, 16.602], [-3.924, 0.926, 16.537], [-7.828, -2.262, 16.607], [-3.941, -3.048, 16.597], [-4.424, -9.007, 16.977], [-8.318, -4.249, 17.021], [-4.409, -5.038, 17.0], [-8.338, 3.673, 17.051], [-4.408, 2.89, 17.025], [-8.337, -0.284, 17.02], [-4.406, -1.064, 17.017], [-2.087, 0.028, 17.037], [-9.939, -6.312, 17.091], [-6.018, -7.113, 17.035], [-2.117, -3.944, 17.112], [-6.021, 0.826, 17.074], [-9.946, -2.366, 17.106], [-6.022, -3.156, 17.106], [-6.481, -9.086, 17.461], [-10.425, -4.343, 17.543], [-6.487, -5.141, 17.503], [-2.566, -1.947, 17.539], [-6.492, 2.801, 17.543], [-2.584, -5.934, 17.503], [-6.492, -1.158, 17.52], [-11.753, -5.465, 18.644], [-7.81, -6.257, 18.617], [-3.915, -7.055, 18.604], [-7.826, 1.675, 18.636], [-3.881, 0.885, 18.591], [-7.821, -2.291, 18.63], [-3.906, -3.072, 18.63], [-3.343, -8.989, 18.972], [-7.263, -4.237, 18.951], [-3.35, -5.025, 18.935], [-7.268, 3.692, 18.993], [-7.262, -8.197, 18.946], [-7.273, -0.268, 18.958], [-3.341, -1.056, 18.962], [-5.464, -9.127, 19.254], [-9.383, -4.396, 19.281], [-5.454, -5.163, 19.252], [-1.536, -1.975, 19.303], [-5.458, 2.758, 19.276], [-9.391, -0.406, 19.259], [-5.458, -1.187, 19.258], [-8.021, 4.628, 20.446], [-8.025, -7.254, 20.376], [-4.114, -8.063, 20.379], [-8.028, 0.665, 20.378], [-4.094, -0.112, 20.359], [-8.033, -3.304, 20.37], [-4.093, -4.087, 20.368], [-2.041, -0.062, 20.83], [-9.896, -6.429, 20.836], [-5.975, -7.211, 20.78], [-2.043, -4.025, 20.818], [-5.97, 0.724, 20.809], [-9.908, -2.476, 20.782], [-5.974, -3.241, 20.772], [-11.442, -4.49, 20.939], [-7.507, -5.265, 20.88], [-3.591, -6.062, 20.864], [-7.508, 2.658, 20.897], [-3.592, 1.868, 20.864], [-7.515, -1.298, 20.87], [-3.585, -2.082, 20.879], [-5.464, -9.163, 21.326], [-9.38, -4.431, 21.339], [-5.447, -5.19, 21.283], [-1.507, -2.012, 21.359], [-5.453, 2.702, 21.321], [-9.375, -0.446, 21.291], [-5.451, -1.225, 21.283]]}, "structure_relaxed_in_r2scan": {"lattice_angstrom": [[-7.841, 5.545, 0.0], [-3.921, -11.089, 0.0], [-1.024, 7.584, 37.914]], "species": ["Ni", "Ni", "Ni", "Ni", "Ni", "Ni", "Ni", "B", "B", "B", "B", "B", "B", "B", "Ni", "Ni", "Ni", "Ni", "Ni", "Ni", "Ni", "B", "B", "B", "B", "B", "B", "Ni", "Ni", "Ni", "Ni", "Ni", "Ni", "Ni", "Ni", "Ni", "Ni", "Ni", "Ni", "Ni", "Ni", "Si", "Si", "Si", "Ge", "Si", "Ge", "Ge", "Si", "Si", "Ge", "Ge", "Ge", "Ge", "Si", "Si", "Si", "Ge", "Si", "Si", "Ge", "Ge", "Si", "Ge", "Si", "Ge", "Ge", "Si", "Si", "Ge", "Si", "Ge", "Si", "Si", "Si", "Si", "Si", "Ge", "Ge", "Ge", "Ge", "Ge", "Si", "Si", "Si", "Si", "Si", "Ge", "Ge", "Ge", "Ge", "Ge", "Si", "Si", "Si", "Si", "Si", "Ge", "Ge", "Ge", "Ge", "Ge", "Si", "Si", "Si", "Si", "Si", "Ge", "Ge", "Ge", "Ge", "Ge", "Si", "Si", "Si", "Si", "Si", "Ge", "Ge", "Ge", "Ge", "Ge", "Si", "Si", "Si", "Si", "Si", "Ge", "Ge", "Ge", "Ge", "Ge", "Si", "Si", "Si", "Si", "Si", "Ge", "Ge", "Ge", "Ge", "Ge", "Ge", "Ge", "Si", "Si", "Ge", "Ge", "Ge", "Si", "Si", "Si", "Si", "Ge", "Ge", "Si", "Si", "Si", "Si", "Ge", "Ge", "Ge", "Ge", "Ge", "Ge", "Si", "Si", "Ge", "Ge", "Si", "Si", "Si", "Si", "Ni", "Ni", "Ni", "Ni", "Ni", "Ni", "Ni", "Ni", "Ni", "Ni", "Ni", "Ni", "Ni", "Ni", "B", "B", "B", "B", "B", "B", "Ni", "Ni", "Ni", "Ni", "Ni", "Ni", "Ni", "B", "B", "B", "B", "B", "B", "B", "Ni", "Ni", "Ni", "Ni", "Ni", "Ni", "Ni", "B", "B", "B", "B", "B", "B", "B", "Ni", "Ni", "Ni", "Ni", "Ni", "Ni", "Ni", "Ni", "Ni", "Ni", "Ni", "Ni", "Ni", "Ni", "B", "B", "B", "B", "B", "B", "B", "Ni", "Ni", "Ni", "Ni", "Ni", "Ni", "Ni", "B", "B", "B", "B", "B", "B", "B", "Ni", "Ni", "Ni", "Ni", "Ni", "Ni", "Ni", "B", "B", "B", "B", "B", "B", "B", "Ni", "Ni", "Ni", "Ni", "Ni", "Ni", "Ni", "Ni", "Ni", "Ni", "Ni", "Ni", "Ni", "Ni", "B", "B", "B", "B", "B", "B", "B"], "cartesian_positions_angstrom": [[-2.999, 0.21, -15.531], [-3.0, -7.732, -15.502], [-10.803, -6.17, -15.511], [-6.897, -6.96, -15.506], [-3.027, -3.808, -15.495], [-6.938, 0.996, -15.493], [-6.858, -3.025, -15.392], [-9.012, -7.046, -15.153], [-8.954, -3.08, -15.105], [-1.194, -0.713, -15.165], [-9.006, 0.851, -15.131], [-5.084, -7.833, -15.125], [-5.161, 0.029, -15.121], [-5.063, -3.869, -15.034], [-4.615, 2.092, -14.902], [-8.469, 2.908, -14.88], [-4.508, -9.772, -14.896], [-4.538, -1.879, -14.816], [-8.413, -5.044, -14.82], [-8.386, -1.095, -14.795], [-4.476, -5.838, -14.806], [-9.823, -2.179, -13.806], [-1.959, -3.733, -13.819], [-1.981, 0.238, -13.748], [-5.886, -6.877, -13.725], [-9.784, -6.117, -13.662], [-5.95, 0.989, -13.694], [-6.364, -8.865, -13.583], [-6.269, -4.856, -13.479], [-6.388, 3.047, -13.509], [-2.371, -1.701, -13.426], [-6.293, -0.959, -13.342], [-2.367, -5.733, -13.43], [-7.944, 4.993, -13.373], [-4.027, 0.248, -13.365], [-10.27, -4.186, -13.338], [-7.961, -7.064, -13.3], [-7.991, 1.014, -13.259], [-3.932, -3.686, -13.167], [-3.979, -7.781, -13.164], [-8.029, -3.018, -13.103], [-4.665, -9.784, -12.34], [-8.332, -5.12, -12.295], [-4.774, 2.092, -12.262], [-4.359, -5.734, -12.089], [-6.006, -3.094, -12.024], [-8.22, -0.926, -11.935], [-4.198, -1.501, -11.925], [-1.749, -3.316, -11.838], [-9.984, -2.664, -11.667], [-7.684, 3.634, -11.569], [-6.325, -7.525, -11.49], [-1.832, 1.126, -9.958], [-5.707, 1.37, -9.959], [-7.923, -5.341, -9.89], [-3.877, -0.209, -9.855], [-7.801, 0.061, -9.775], [-5.99, -3.955, -9.742], [-4.066, -5.399, -9.71], [-7.706, 5.305, -9.73], [-2.01, -4.208, -9.66], [-9.922, -4.069, -9.655], [-5.887, -8.419, -7.995], [-7.832, -6.939, -8.006], [-5.805, 2.696, -7.909], [-4.012, -6.936, -7.868], [-7.844, -1.332, -7.811], [-1.939, -2.77, -7.772], [-5.897, -2.693, -7.761], [-3.886, -1.398, -7.788], [-9.849, -2.678, -7.758], [-7.766, 4.06, -7.737], [-3.895, 0.005, -5.861], [-7.832, -5.581, -5.948], [0.017, 0.003, -5.867], [-3.962, -5.55, -5.89], [-7.836, 0.03, -5.856], [-5.904, -4.158, -5.871], [-5.846, 1.38, -5.89], [-1.978, -4.183, -5.856], [-1.953, 1.398, -5.921], [-9.786, -4.16, -5.873], [-5.881, -8.317, -3.921], [-5.881, -2.772, -3.921], [-9.802, -2.772, -3.921], [-1.96, -2.772, -3.921], [-5.881, 2.772, -3.921], [-3.921, -1.386, -3.921], [-7.841, -6.931, -3.921], [-7.841, 4.158, -3.921], [-3.921, -6.931, -3.921], [-7.841, -1.386, -3.921], [-3.921, -5.545, -1.96], [-3.921, 0.0, -1.96], [-7.841, 0.0, -1.96], [-11.762, -5.545, -1.96], [-7.841, -5.545, -1.96], [-1.96, 1.386, -1.96], [-5.881, -4.158, -1.96], [-9.802, -4.158, -1.96], [-1.96, -4.158, -1.96], [-5.881, 1.386, -1.96], [-1.96, -2.772, 0.0], [-5.881, -8.317, 0.0], [-5.881, 2.772, 0.0], [-9.802, -2.772, 0.0], [-5.881, -2.772, 0.0], [-3.921, -6.931, 0.0], [-3.921, -1.386, 0.0], [-7.841, -1.386, 0.0], [-7.841, 4.158, 0.0], [-7.841, -6.931, 0.0], [-11.762, -5.545, 1.96], [-3.921, -5.545, 1.96], [-7.841, -5.545, 1.96], [-7.841, 0.0, 1.96], [-3.921, 0.0, 1.96], [-1.96, -4.158, 1.96], [-1.96, 1.386, 1.96], [-5.881, 1.386, 1.96], [-9.802, -4.158, 1.96], [-5.881, -4.158, 1.96], [-9.802, -2.772, 3.921], [-1.96, -2.772, 3.921], [-5.881, -2.772, 3.921], [-5.881, 2.772, 3.921], [-5.881, -8.317, 3.921], [-7.841, 4.158, 3.921], [-3.921, -6.931, 3.921], [-7.841, -6.931, 3.921], [-7.841, -1.386, 3.921], [-3.921, -1.386, 3.921], [-7.807, 0.001, 5.869], [-0.022, -0.033, 5.918], [-3.918, 0.011, 5.862], [-7.883, -5.531, 5.887], [-3.911, -5.509, 5.848], [-9.845, -4.167, 5.856], [-1.927, -4.177, 5.887], [-5.893, -4.176, 5.884], [-5.874, 1.432, 5.959], [-1.962, 1.394, 5.871], [-3.848, -1.513, 7.706], [-7.815, -1.464, 7.754], [-5.912, -8.165, 7.719], [-9.852, -2.715, 7.75], [-3.927, -6.846, 7.81], [-7.904, 4.149, 7.943], [-7.887, -6.839, 7.908], [-5.848, -2.805, 7.855], [-1.919, -2.892, 7.92], [-5.891, 2.77, 8.035], [-3.794, -0.02, 9.501], [-9.955, -4.132, 9.631], [-6.037, -9.417, 9.679], [-7.822, -0.232, 9.759], [-0.21, 0.131, 9.835], [-7.871, -5.333, 9.829], [-3.945, -5.568, 9.852], [-5.817, 1.119, 9.911], [-1.84, -4.298, 9.946], [-5.768, -4.002, 9.955], [-6.877, 3.748, 11.434], [-3.025, -1.111, 11.523], [-8.309, -1.546, 11.742], [-10.035, -3.204, 11.82], [-6.325, -8.336, 11.909], [-4.551, -6.668, 11.939], [-8.55, -6.142, 12.012], [-0.869, 0.149, 12.239], [-5.072, -3.093, 12.241], [-4.979, 1.032, 12.281], [-8.9, 1.741, 12.286], [-4.228, -8.854, 12.995], [-2.856, 0.907, 13.133], [-2.903, -2.882, 13.21], [-10.537, -5.299, 13.23], [-2.652, -6.88, 13.265], [-6.59, -6.108, 13.244], [-6.794, 1.885, 13.272], [-6.76, -2.115, 13.333], [-4.519, -1.003, 13.332], [-8.306, -4.122, 13.354], [-4.261, 2.979, 13.345], [-8.282, 3.773, 13.449], [-4.365, -4.925, 13.528], [-8.3, -0.105, 13.557], [-6.288, -0.102, 13.66], [-2.35, -4.862, 13.677], [-6.289, -4.119, 13.692], [-6.193, 3.792, 13.742], [-2.344, -0.955, 13.758], [-10.158, -3.347, 13.86], [-0.96, 0.25, 14.754], [-8.779, -6.191, 14.801], [-4.926, 1.002, 14.808], [-4.885, -7.066, 14.781], [-4.949, -2.976, 14.86], [-8.878, 1.833, 14.871], [-8.804, -2.217, 14.874], [-6.967, -7.098, 15.035], [-7.001, 4.797, 15.1], [-3.086, 0.071, 15.085], [-7.052, 0.844, 15.123], [-3.147, -3.925, 15.122], [-7.036, -3.163, 15.139], [-3.072, -7.889, 15.137], [-6.532, -9.005, 15.399], [-2.56, -5.858, 15.47], [-6.479, -5.109, 15.471], [-2.614, -1.906, 15.501], [-6.501, -1.084, 15.493], [-6.544, 2.859, 15.512], [-10.382, -4.341, 15.525], [-3.945, -11.004, 16.563], [-7.848, -6.244, 16.565], [-3.936, -7.03, 16.529], [-7.881, 1.692, 16.599], [-3.928, 0.901, 16.534], [-7.83, -2.272, 16.596], [-3.946, -3.059, 16.589], [-4.418, -9.023, 17.013], [-8.32, -4.273, 17.047], [-4.407, -5.058, 17.023], [-8.345, 3.651, 17.076], [-4.411, 2.86, 17.043], [-8.339, -0.306, 17.044], [-4.418, -1.092, 17.048], [-2.086, 0.031, 17.004], [-9.938, -6.317, 17.061], [-6.018, -7.116, 17.004], [-2.118, -3.939, 17.084], [-6.033, 0.83, 17.048], [-9.948, -2.365, 17.076], [-6.025, -3.162, 17.087], [-6.482, -9.093, 17.456], [-10.422, -4.355, 17.541], [-6.489, -5.157, 17.499], [-2.573, -1.956, 17.531], [-6.49, 2.793, 17.536], [-2.587, -5.944, 17.498], [-6.496, -1.172, 17.51], [-11.775, -5.491, 18.635], [-7.818, -6.294, 18.61], [-3.933, -7.09, 18.599], [-7.84, 1.65, 18.635], [-3.892, 0.85, 18.588], [-7.844, -2.323, 18.623], [-3.928, -3.105, 18.627], [-3.38, -9.026, 18.968], [-7.307, -4.274, 18.948], [-3.394, -5.064, 18.931], [-7.309, 3.662, 18.984], [-7.298, -8.236, 18.945], [-7.316, -0.305, 18.95], [-3.39, -1.096, 18.958], [-5.49, -9.149, 19.265], [-9.414, -4.416, 19.289], [-5.485, -5.172, 19.256], [-1.567, -1.971, 19.304], [-5.485, 2.758, 19.282], [-9.421, -0.408, 19.262], [-5.492, -1.196, 19.264], [-8.002, 4.625, 20.456], [-8.011, -7.26, 20.386], [-4.104, -8.071, 20.385], [-8.018, 0.658, 20.385], [-4.09, -0.126, 20.372], [-8.026, -3.312, 20.375], [-4.084, -4.093, 20.382], [-2.014, -0.062, 20.872], [-9.862, -6.434, 20.892], [-5.952, -7.213, 20.819], [-2.017, -4.023, 20.844], [-5.944, 0.726, 20.844], [-9.879, -2.472, 20.805], [-5.95, -3.244, 20.808], [-11.435, -4.489, 20.911], [-7.513, -5.269, 20.854], [-3.593, -6.062, 20.83], [-7.517, 2.66, 20.869], [-3.602, 1.862, 20.834], [-7.515, -1.3, 20.831], [-3.593, -2.089, 20.853], [-5.452, -9.162, 21.337], [-9.361, -4.426, 21.358], [-5.43, -5.19, 21.296], [-1.505, -2.011, 21.366], [-5.454, 2.7, 21.336], [-9.356, -0.44, 21.298], [-5.436, -1.216, 21.3]]}}, {"contact_face": "(110)", "contact_strains_percent": [-1.4, -4.0], "area_angstrom2": 87.0, "formula": "B56Ge52Ni86Si52", "electron_barrier_eV": 0.61, "hole_barrier_eV": 0.43, "interface_energy_J_per_m2": 0.95, "k_mesh": [4, 2, 1], "largest_force_eV_per_angstrom": 0.054, "relaxation_settled": true, "thickest_mixed_layer_angstrom": 0.8, "contact_atoms": 142, "contact_atoms_over_3.6_angstrom_from_the_semiconductors": 89, "structure_from_the_learned_potential": {"lattice_angstrom": [[-7.841, 0.0, 0.0], [-3.921, -11.089, 0.0], [-2.285, -3.86, 38.645]], "species": ["B", "B", "B", "B", "B", "B", "Ni", "Ni", "Ni", "Ni", "Ni", "Ni", "Ni", "Ni", "B", "B", "Ni", "B", "Ni", "Ni", "Ni", "Ni", "B", "Ni", "B", "B", "Ni", "Ni", "B", "Ni", "Ni", "Ni", "Ni", "Ni", "Ni", "B", "Ni", "Si", "Si", "Si", "Ge", "Ge", "Ge", "Ni", "Ni", "Si", "Ge", "Ge", "Si", "Ge", "Ge", "Si", "Si", "Si", "Ge", "Si", "Si", "Si", "Ge", "Ge", "Si", "Ge", "Ge", "Si", "Si", "Si", "Si", "Ge", "Ge", "Ge", "Ge", "Si", "Si", "Si", "Si", "Ge", "Ge", "Ge", "Ge", "Si", "Si", "Si", "Si", "Ge", "Ge", "Ge", "Ge", "Si", "Si", "Si", "Si", "Ge", "Ge", "Ge", "Ge", "Si", "Si", "Si", "Si", "Ge", "Ge", "Ge", "Ge", "Si", "Si", "Si", "Si", "Ge", "Ge", "Ge", "Ge", "Si", "Si", "Si", "Si", "Ge", "Ge", "Ge", "Ge", "Ge", "Ge", "Si", "Ge", "Si", "Ge", "Si", "Si", "Si", "Ge", "Si", "Si", "Ge", "Ge", "Si", "Ge", "Ge", "Ge", "Si", "Ni", "Si", "Ge", "Si", "Ge", "Si", "Ni", "Ni", "Ni", "Ni", "B", "Ni", "Ni", "Ni", "Ni", "Ni", "Ni", "Ni", "Ni", "B", "B", "B", "B", "B", "B", "B", "B", "B", "B", "B", "Ni", "Ni", "Ni", "Ni", "Ni", "Ni", "Ni", "Ni", "Ni", "B", "B", "B", "Ni", "Ni", "Ni", "Ni", "Ni", "Ni", "B", "B", "B", "Ni", "Ni", "Ni", "Ni", "Ni", "Ni", "Ni", "Ni", "Ni", "B", "B", "B", "B", "B", "B", "B", "B", "B", "B", "B", "B", "Ni", "Ni", "Ni", "Ni", "Ni", "Ni", "Ni", "Ni", "Ni", "B", "B", "B", "Ni", "Ni", "Ni", "Ni", "Ni", "Ni", "B", "B", "B", "Ni", "Ni", "Ni", "Ni", "Ni", "Ni", "Ni", "Ni", "Ni", "B", "B", "B", "B", "B", "B"], "cartesian_positions_angstrom": [[-7.151, -5.551, -16.065], [-5.916, -1.904, -16.03], [-8.46, -9.288, -16.024], [-8.768, -2.919, -15.697], [-9.967, -6.648, -15.698], [-11.317, -10.314, -15.668], [-4.461, -3.58, -15.588], [-7.033, -10.955, -15.572], [-5.63, -7.336, -15.544], [-8.109, -7.319, -15.411], [-5.587, 0.031, -15.389], [-6.937, -3.599, -15.211], [-10.382, -8.531, -15.225], [-9.093, -4.849, -15.194], [-5.667, -5.264, -15.093], [-6.908, -8.917, -15.078], [-8.081, -1.027, -15.067], [-4.498, -1.583, -15.052], [-3.736, -5.902, -14.862], [-2.555, -2.165, -14.849], [-5.111, -9.758, -14.703], [-8.492, -9.344, -13.899], [-1.865, -0.557, -13.817], [-7.185, -5.726, -13.711], [-4.114, -2.694, -13.647], [-5.27, -6.439, -13.639], [-10.866, -10.27, -13.48], [-6.054, -1.944, -13.456], [-6.7, -10.14, -13.39], [-4.012, -0.612, -13.395], [-9.58, -6.551, -13.366], [-5.158, -4.381, -13.368], [-2.759, -4.149, -13.342], [-6.403, -8.054, -13.282], [-3.916, -7.899, -13.252], [-8.727, -4.598, -13.206], [-8.691, -2.474, -13.114], [-6.974, -3.751, -12.315], [-4.958, -9.557, -12.246], [-9.84, -8.67, -12.206], [-3.675, -5.909, -12.12], [-7.546, -0.817, -11.954], [-7.877, -7.028, -11.766], [-2.21, -0.516, -11.749], [-7.589, -9.513, -11.583], [-2.406, -2.853, -11.558], [-4.622, -1.852, -11.408], [-6.068, -4.125, -9.946], [-3.848, -0.047, -9.929], [-9.69, -9.587, -9.894], [-5.709, -9.695, -9.876], [-4.039, -5.451, -9.802], [-7.935, -5.635, -9.764], [-7.675, -0.007, -9.72], [-2.02, -4.189, -9.638], [-5.883, -2.788, -7.909], [-9.793, -8.291, -7.889], [-5.882, -8.34, -7.878], [-3.948, -6.937, -7.9], [-3.92, -1.361, -7.873], [-1.957, -2.737, -7.776], [-7.804, -1.401, -7.792], [-7.832, -6.954, -7.8], [-7.824, -5.537, -5.87], [-3.92, -5.56, -5.905], [-3.937, 0.001, -5.896], [0.007, 0.016, -5.866], [-9.806, -9.681, -5.906], [-5.885, -9.709, -5.894], [-5.861, -4.149, -5.907], [-1.957, -4.166, -5.859], [-5.881, -2.772, -3.921], [-1.96, -2.772, -3.921], [-5.881, -8.317, -3.921], [-9.802, -8.317, -3.921], [-7.841, -6.931, -3.921], [-3.921, -6.931, -3.921], [-3.921, -1.386, -3.921], [-7.841, -1.386, -3.921], [-3.921, 0.0, -1.96], [0.0, 0.0, -1.96], [-3.921, -5.545, -1.96], [-7.841, -5.545, -1.96], [-5.881, -4.158, -1.96], [-1.96, -4.158, -1.96], [-5.881, -9.703, -1.96], [-9.802, -9.703, -1.96], [-5.881, -8.317, 0.0], [-9.802, -8.317, 0.0], [-1.96, -2.772, 0.0], [-5.881, -2.772, 0.0], [-3.921, -1.386, 0.0], [-7.841, -1.386, 0.0], [-3.921, -6.931, 0.0], [-7.841, -6.931, 0.0], [-3.921, -5.545, 1.96], [-7.841, -5.545, 1.96], [0.0, 0.0, 1.96], [-3.921, 0.0, 1.96], [-5.881, -9.703, 1.96], [-9.802, -9.703, 1.96], [-1.96, -4.158, 1.96], [-5.881, -4.158, 1.96], [-1.96, -2.772, 3.921], [-5.881, -2.772, 3.921], [-9.802, -8.317, 3.921], [-5.881, -8.317, 3.921], [-3.921, -6.931, 3.921], [-7.841, -6.931, 3.921], [-7.841, -1.386, 3.921], [-3.921, -1.386, 3.921], [-0.022, -0.004, 5.884], [-3.911, 0.015, 5.864], [-7.835, -5.544, 5.873], [-3.931, -5.551, 5.908], [-1.963, -4.166, 5.891], [-5.876, -4.161, 5.87], [-9.818, -9.712, 5.876], [-5.876, -9.674, 5.933], [-7.852, -6.974, 7.792], [-3.902, -1.392, 7.799], [-9.848, -8.264, 7.791], [-7.834, -1.426, 7.826], [-5.867, -2.762, 7.815], [-3.959, -6.896, 7.92], [-1.953, -2.815, 7.884], [-5.872, -8.33, 7.97], [-7.84, -10.931, 9.619], [-9.851, -9.595, 9.737], [-7.82, -5.616, 9.753], [-7.783, -0.019, 9.747], [-5.908, -4.16, 9.725], [-2.016, -4.243, 9.826], [-3.999, -5.552, 9.951], [-5.798, -9.732, 9.977], [-3.796, -1.094, 11.578], [-7.629, -7.068, 11.674], [-1.954, -2.704, 11.753], [-8.451, -4.565, 11.816], [-9.948, -8.478, 11.938], [-7.364, -0.76, 11.968], [-6.294, -3.518, 12.015], [-4.546, -6.145, 12.294], [-6.015, -9.81, 12.517], [-8.026, -8.994, 13.023], [-5.477, -1.677, 13.043], [-6.627, -5.518, 13.121], [-8.105, -2.576, 13.281], [-3.577, -2.432, 13.335], [-9.307, -6.492, 13.371], [-10.396, -10.232, 13.483], [-3.558, -7.74, 13.602], [-2.339, -3.961, 13.658], [-5.978, -7.829, 13.702], [-0.98, -0.214, 13.727], [-4.748, -4.06, 13.737], [-3.483, -0.336, 13.775], [-8.279, -4.676, 13.884], [-9.574, -8.403, 14.109], [-4.615, -9.426, 14.271], [-3.326, -5.742, 14.279], [-2.064, -1.962, 14.31], [-6.682, -4.323, 14.804], [-7.936, -8.03, 14.818], [-5.44, -0.573, 14.826], [-9.562, -5.311, 15.08], [-8.284, -1.616, 15.132], [-10.868, -9.062, 15.162], [-6.449, -2.308, 15.259], [-6.518, -9.626, 15.308], [-5.221, -5.927, 15.308], [-3.989, -2.2, 15.342], [-7.713, -6.043, 15.35], [-8.977, -9.741, 15.454], [-8.624, -3.543, 15.624], [-11.247, -10.988, 15.692], [-10.028, -7.188, 15.692], [-6.458, -7.561, 15.731], [-5.207, -3.845, 15.764], [-3.854, -0.173, 15.794], [-3.326, -4.546, 15.99], [-4.61, -8.245, 16.01], [-2.006, -0.841, 16.048], [-8.038, -8.028, 16.945], [-5.421, -0.702, 16.958], [-6.741, -4.364, 16.949], [-4.877, -5.043, 17.192], [-6.175, -8.734, 17.192], [-3.554, -1.349, 17.233], [-10.546, -9.086, 17.309], [-7.917, -1.722, 17.296], [-9.237, -5.383, 17.288], [-3.67, -6.589, 17.615], [-4.965, -10.29, 17.612], [-2.337, -2.911, 17.585], [-7.418, -10.37, 17.66], [-4.78, -3.005, 17.666], [-6.107, -6.688, 17.656], [-9.652, -7.284, 17.843], [-10.95, -11.002, 17.83], [-8.336, -3.608, 17.848], [-4.663, -8.352, 18.194], [-2.043, -0.97, 18.21], [-3.359, -4.647, 18.18], [-8.076, -6.859, 18.687], [-9.372, -10.566, 18.676], [-6.76, -3.177, 18.682], [-3.08, -7.92, 19.044], [-0.46, -0.54, 19.031], [-1.779, -4.233, 19.032], [-5.319, -4.846, 19.216], [-6.623, -8.538, 19.212], [-4.001, -1.145, 19.228], [-9.066, -8.616, 19.273], [-6.447, -1.23, 19.27], [-7.77, -4.918, 19.294], [-2.187, -6.125, 19.58], [-3.486, -9.826, 19.576], [-0.89, -2.44, 19.584], [-7.847, -10.176, 19.662], [-5.245, -2.791, 19.663], [-6.567, -6.484, 19.671], [-4.691, -7.176, 19.928], [-5.979, -10.864, 19.937], [-3.372, -3.473, 19.931], [-8.139, -6.964, 20.881], [-9.4, -10.655, 20.849], [-6.809, -3.248, 20.867], [-4.952, -3.954, 21.096], [-6.26, -7.654, 21.091], [-3.62, -0.258, 21.101], [-10.561, -7.972, 21.234], [-7.94, -0.603, 21.2], [-9.297, -4.306, 21.266], [-3.736, -5.503, 21.461], [-5.008, -9.194, 21.492], [-2.423, -1.812, 21.511], [-7.472, -9.304, 21.548], [-4.866, -1.889, 21.548], [-6.195, -5.592, 21.541], [-9.731, -6.193, 21.865], [-10.986, -9.892, 21.748], [-8.404, -2.506, 21.768], [-4.747, -7.251, 22.079], [-5.989, -10.96, 22.092], [-3.423, -3.544, 22.072]]}, "structure_relaxed_in_r2scan": {"lattice_angstrom": [[-7.841, 0.0, 0.0], [-3.921, -11.089, 0.0], [-2.293, -3.844, 38.646]], "species": ["B", "B", "B", "B", "B", "B", "Ni", "Ni", "Ni", "Ni", "Ni", "Ni", "Ni", "Ni", "B", "B", "Ni", "B", "Ni", "Ni", "Ni", "Ni", "B", "Ni", "B", "B", "Ni", "Ni", "B", "Ni", "Ni", "Ni", "Ni", "Ni", "Ni", "B", "Ni", "Si", "Si", "Si", "Ge", "Ge", "Ge", "Ni", "Ni", "Si", "Ge", "Ge", "Si", "Ge", "Ge", "Si", "Si", "Si", "Ge", "Si", "Si", "Si", "Ge", "Ge", "Si", "Ge", "Ge", "Si", "Si", "Si", "Si", "Ge", "Ge", "Ge", "Ge", "Si", "Si", "Si", "Si", "Ge", "Ge", "Ge", "Ge", "Si", "Si", "Si", "Si", "Ge", "Ge", "Ge", "Ge", "Si", "Si", "Si", "Si", "Ge", "Ge", "Ge", "Ge", "Si", "Si", "Si", "Si", "Ge", "Ge", "Ge", "Ge", "Si", "Si", "Si", "Si", "Ge", "Ge", "Ge", "Ge", "Si", "Si", "Si", "Si", "Ge", "Ge", "Ge", "Ge", "Ge", "Ge", "Si", "Ge", "Si", "Ge", "Si", "Si", "Si", "Ge", "Si", "Si", "Ge", "Ge", "Si", "Ge", "Ge", "Ge", "Si", "Ni", "Si", "Ge", "Si", "Ge", "Si", "Ni", "Ni", "Ni", "Ni", "B", "Ni", "Ni", "Ni", "Ni", "Ni", "Ni", "Ni", "Ni", "B", "B", "B", "B", "B", "B", "B", "B", "B", "B", "B", "Ni", "Ni", "Ni", "Ni", "Ni", "Ni", "Ni", "Ni", "Ni", "B", "B", "B", "Ni", "Ni", "Ni", "Ni", "Ni", "Ni", "B", "B", "B", "Ni", "Ni", "Ni", "Ni", "Ni", "Ni", "Ni", "Ni", "Ni", "B", "B", "B", "B", "B", "B", "B", "B", "B", "B", "B", "B", "Ni", "Ni", "Ni", "Ni", "Ni", "Ni", "Ni", "Ni", "Ni", "B", "B", "B", "Ni", "Ni", "Ni", "Ni", "Ni", "Ni", "B", "B", "B", "Ni", "Ni", "Ni", "Ni", "Ni", "Ni", "Ni", "Ni", "Ni", "B", "B", "B", "B", "B", "B"], "cartesian_positions_angstrom": [[-7.16, -5.564, -16.035], [-5.928, -1.923, -15.98], [-8.466, -9.306, -15.999], [-8.759, -2.908, -15.684], [-9.964, -6.64, -15.679], [-11.312, -10.301, -15.66], [-4.443, -3.58, -15.589], [-7.028, -10.963, -15.58], [-5.619, -7.342, -15.554], [-8.116, -7.328, -15.404], [-5.593, 0.031, -15.384], [-6.941, -3.614, -15.207], [-10.378, -8.534, -15.215], [-9.112, -4.832, -15.18], [-5.666, -5.279, -15.099], [-6.921, -8.932, -15.074], [-8.097, -1.014, -15.074], [-4.487, -1.586, -15.054], [-3.731, -5.876, -14.875], [-2.544, -2.164, -14.844], [-5.117, -9.747, -14.722], [-8.506, -9.343, -13.879], [-1.851, -0.55, -13.79], [-7.189, -5.71, -13.694], [-4.104, -2.7, -13.629], [-5.272, -6.442, -13.65], [-10.873, -10.259, -13.447], [-6.048, -1.936, -13.497], [-6.705, -10.13, -13.396], [-3.98, -0.632, -13.4], [-9.595, -6.571, -13.376], [-5.154, -4.393, -13.38], [-2.769, -4.151, -13.312], [-6.42, -8.058, -13.299], [-3.928, -7.905, -13.302], [-8.743, -4.612, -13.18], [-8.675, -2.507, -13.095], [-6.959, -3.746, -12.319], [-4.967, -9.51, -12.231], [-9.862, -8.643, -12.191], [-3.677, -5.938, -12.117], [-7.557, -0.831, -11.952], [-7.891, -7.021, -11.761], [-2.186, -0.477, -11.74], [-7.591, -9.501, -11.547], [-2.44, -2.819, -11.548], [-4.657, -1.803, -11.387], [-6.06, -4.117, -9.944], [-3.881, -0.034, -9.923], [-9.715, -9.544, -9.899], [-5.648, -9.688, -9.888], [-4.04, -5.459, -9.79], [-7.924, -5.635, -9.761], [-7.65, -0.048, -9.701], [-2.022, -4.186, -9.653], [-5.875, -2.796, -7.9], [-9.795, -8.283, -7.869], [-5.875, -8.336, -7.873], [-3.946, -6.929, -7.886], [-3.919, -1.354, -7.873], [-1.957, -2.745, -7.778], [-7.8, -1.423, -7.774], [-7.833, -6.953, -7.797], [-7.816, -5.535, -5.87], [-3.918, -5.557, -5.895], [-3.938, 0.005, -5.889], [0.006, 0.008, -5.864], [-9.811, -9.685, -5.902], [-5.885, -9.715, -5.897], [-5.855, -4.152, -5.902], [-1.956, -4.166, -5.86], [-5.881, -2.772, -3.921], [-1.96, -2.772, -3.921], [-5.881, -8.317, -3.921], [-9.802, -8.317, -3.921], [-7.841, -6.931, -3.921], [-3.921, -6.931, -3.921], [-3.921, -1.386, -3.921], [-7.841, -1.386, -3.921], [-3.921, 0.0, -1.96], [0.0, 0.0, -1.96], [-3.921, -5.545, -1.96], [-7.841, -5.545, -1.96], [-5.881, -4.158, -1.96], [-1.96, -4.158, -1.96], [-5.881, -9.703, -1.96], [-9.802, -9.703, -1.96], [-5.881, -8.317, 0.0], [-9.802, -8.317, 0.0], [-1.96, -2.772, 0.0], [-5.881, -2.772, 0.0], [-3.921, -1.386, 0.0], [-7.841, -1.386, 0.0], [-3.921, -6.931, 0.0], [-7.841, -6.931, 0.0], [-3.921, -5.545, 1.96], [-7.841, -5.545, 1.96], [0.0, 0.0, 1.96], [-3.921, 0.0, 1.96], [-5.881, -9.703, 1.96], [-9.802, -9.703, 1.96], [-1.96, -4.158, 1.96], [-5.881, -4.158, 1.96], [-1.96, -2.772, 3.921], [-5.881, -2.772, 3.921], [-9.802, -8.317, 3.921], [-5.881, -8.317, 3.921], [-3.921, -6.931, 3.921], [-7.841, -6.931, 3.921], [-7.841, -1.386, 3.921], [-3.921, -1.386, 3.921], [-0.02, -0.007, 5.88], [-3.911, 0.014, 5.865], [-7.831, -5.536, 5.867], [-3.928, -5.545, 5.905], [-1.964, -4.16, 5.895], [-5.871, -4.156, 5.87], [-9.818, -9.714, 5.874], [-5.877, -9.68, 5.928], [-7.848, -6.959, 7.788], [-3.902, -1.382, 7.808], [-9.839, -8.257, 7.781], [-7.824, -1.42, 7.821], [-5.862, -2.757, 7.812], [-3.958, -6.897, 7.908], [-1.945, -2.803, 7.887], [-5.87, -8.324, 7.951], [-7.837, -10.915, 9.627], [-9.85, -9.57, 9.743], [-7.802, -5.618, 9.745], [-7.777, -0.01, 9.732], [-5.909, -4.144, 9.738], [-2.015, -4.244, 9.838], [-4.009, -5.563, 9.943], [-5.79, -9.712, 9.976], [-3.803, -1.099, 11.58], [-7.622, -7.105, 11.643], [-1.951, -2.714, 11.765], [-8.45, -4.601, 11.815], [-9.934, -8.482, 11.939], [-7.366, -0.784, 11.948], [-6.304, -3.539, 12.038], [-4.567, -6.174, 12.291], [-6.002, -9.803, 12.509], [-8.008, -8.988, 13.046], [-5.471, -1.698, 13.053], [-6.631, -5.56, 13.128], [-8.105, -2.584, 13.262], [-3.591, -2.453, 13.299], [-9.25, -6.527, 13.383], [-10.375, -10.245, 13.456], [-3.543, -7.749, 13.598], [-2.339, -3.96, 13.679], [-5.959, -7.852, 13.732], [-0.975, -0.226, 13.714], [-4.75, -4.085, 13.741], [-3.494, -0.322, 13.769], [-8.275, -4.675, 13.867], [-9.574, -8.417, 14.103], [-4.603, -9.441, 14.247], [-3.33, -5.751, 14.243], [-2.057, -1.966, 14.255], [-6.675, -4.338, 14.808], [-7.941, -8.035, 14.843], [-5.444, -0.59, 14.83], [-9.547, -5.324, 15.077], [-8.276, -1.627, 15.113], [-10.862, -9.082, 15.152], [-6.45, -2.309, 15.273], [-6.519, -9.637, 15.331], [-5.227, -5.932, 15.33], [-4.0, -2.205, 15.33], [-7.708, -6.05, 15.363], [-8.974, -9.761, 15.441], [-8.608, -3.555, 15.605], [-11.244, -11.003, 15.669], [-10.03, -7.199, 15.68], [-6.456, -7.571, 15.747], [-5.207, -3.855, 15.762], [-3.855, -0.189, 15.806], [-3.315, -4.555, 15.962], [-4.601, -8.254, 15.996], [-2.001, -0.86, 16.009], [-8.051, -8.045, 16.969], [-5.428, -0.71, 16.974], [-6.744, -4.37, 16.967], [-4.875, -5.042, 17.184], [-6.179, -8.738, 17.192], [-3.55, -1.361, 17.225], [-10.531, -9.088, 17.311], [-7.913, -1.716, 17.296], [-9.232, -5.386, 17.293], [-3.664, -6.58, 17.602], [-4.957, -10.283, 17.584], [-2.324, -2.91, 17.556], [-7.408, -10.384, 17.656], [-4.768, -3.013, 17.666], [-6.102, -6.693, 17.658], [-9.658, -7.286, 17.851], [-10.953, -11.006, 17.82], [-8.335, -3.608, 17.841], [-4.65, -8.335, 18.168], [-2.038, -0.95, 18.175], [-3.347, -4.629, 18.151], [-8.083, -6.882, 18.722], [-9.38, -10.584, 18.705], [-6.766, -3.195, 18.716], [-3.078, -7.919, 19.047], [-0.463, -0.532, 19.031], [-1.777, -4.225, 19.033], [-5.334, -4.833, 19.217], [-6.628, -8.532, 19.212], [-4.023, -1.135, 19.224], [-9.074, -8.626, 19.296], [-6.463, -1.235, 19.287], [-7.784, -4.928, 19.308], [-2.194, -6.122, 19.571], [-3.483, -9.831, 19.566], [-0.888, -2.442, 19.57], [-7.854, -10.174, 19.669], [-5.249, -2.782, 19.672], [-6.568, -6.482, 19.677], [-4.687, -7.158, 19.905], [-5.982, -10.857, 19.91], [-3.372, -3.46, 19.906], [-8.149, -6.961, 20.899], [-9.416, -10.66, 20.87], [-6.817, -3.248, 20.891], [-4.951, -3.944, 21.091], [-6.26, -7.642, 21.089], [-3.625, -0.251, 21.09], [-10.583, -7.946, 21.25], [-7.959, -0.573, 21.217], [-9.312, -4.284, 21.275], [-3.736, -5.488, 21.46], [-5.007, -9.178, 21.461], [-2.414, -1.785, 21.498], [-7.468, -9.296, 21.536], [-4.857, -1.89, 21.551], [-6.193, -5.586, 21.533], [-9.73, -6.177, 21.861], [-10.988, -9.869, 21.757], [-8.412, -2.489, 21.759], [-4.751, -7.22, 22.067], [-5.998, -10.91, 22.067], [-3.419, -3.51, 22.059]]}}, {"contact_face": "(001)", "contact_strains_percent": [1.6, -6.7], "area_angstrom2": 87.0, "formula": "B71Ge52Ni108Si52", "electron_barrier_eV": 0.62, "hole_barrier_eV": 0.41, "interface_energy_J_per_m2": 0.61, "rough_electron_barriers_at_the_semiconductors_upper_and_lower_faces_from_the_field_in_its_middle_eV": [0.73, 0.52], "k_mesh": [4, 2, 1], "largest_force_eV_per_angstrom": 0.06, "relaxation_settled": true, "thickest_mixed_layer_angstrom": 0.6, "contact_atoms": 179, "contact_atoms_over_3.6_angstrom_from_the_semiconductors": 126, "structure_from_the_learned_potential": {"lattice_angstrom": [[7.841, 0.0, 0.0], [0.0, 11.089, 0.0], [-1.244, -3.254, 42.115]], "species": ["Ni", "Ni", "Ni", "Ni", "Ni", "Ni", "B", "B", "B", "B", "B", "B", "Ni", "Ni", "Ni", "Ni", "Ni", "Ni", "B", "B", "B", "B", "B", "B", "Ni", "Ni", "Ni", "Ni", "Ni", "Ni", "Ni", "Ni", "Ni", "Ni", "Ni", "Ni", "Si", "Si", "Ge", "Ge", "Ge", "Ge", "Si", "Si", "Ge", "Ge", "Si", "Si", "Si", "Si", "Ge", "Ge", "Si", "Si", "Ge", "Ge", "Ge", "Ge", "Si", "Si", "Si", "Si", "Si", "Si", "Ge", "Ge", "Ge", "Ge", "Si", "Si", "Si", "Si", "Ge", "Ge", "Ge", "Ge", "Si", "Si", "Si", "Si", "Ge", "Ge", "Ge", "Ge", "Si", "Si", "Si", "Si", "Ge", "Ge", "Ge", "Ge", "Si", "Si", "Si", "Si", "Ge", "Ge", "Ge", "Ge", "Si", "Si", "Si", "Si", "Ge", "Ge", "Ge", "Ge", "Si", "Si", "Si", "Si", "Ge", "Ge", "Ge", "Ge", "Ge", "Ge", "Ge", "Ge", "Si", "Si", "Si", "Si", "Si", "Si", "Si", "Ge", "Ge", "Si", "Ge", "Ge", "Ge", "Ge", "Ge", "Si", "Si", "Ge", "Ni", "Si", "Si", "Ni", "Ni", "Ni", "Ni", "Ni", "Ni", "Ni", "Ni", "Ni", "Ni", "Ni", "B", "B", "B", "B", "B", "Ni", "Ni", "Ni", "Ni", "Ni", "Ni", "B", "B", "B", "B", "B", "B", "Ni", "Ni", "Ni", "Ni", "Ni", "Ni", "B", "B", "B", "B", "B", "B", "Ni", "Ni", "Ni", "Ni", "Ni", "Ni", "Ni", "Ni", "Ni", "Ni", "Ni", "Ni", "B", "B", "B", "B", "B", "B", "Ni", "Ni", "Ni", "Ni", "Ni", "Ni", "B", "B", "B", "B", "B", "B", "Ni", "Ni", "Ni", "Ni", "Ni", "Ni", "B", "B", "B", "B", "B", "B", "Ni", "Ni", "Ni", "Ni", "Ni", "Ni", "Ni", "Ni", "Ni", "Ni", "Ni", "Ni", "B", "B", "B", "B", "B", "B", "Ni", "Ni", "Ni", "Ni", "Ni", "Ni", "B", "B", "B", "B", "B", "B", "Ni", "Ni", "Ni", "Ni", "Ni", "Ni", "B", "B", "B", "B", "B", "B", "Ni", "Ni", "Ni", "Ni", "Ni", "Ni", "Ni", "Ni", "Ni", "Ni", "Ni", "Ni", "B", "B", "B", "B", "B", "B"], "cartesian_positions_angstrom": [[1.331, 7.039, -15.653], [5.252, 7.039, -15.653], [3.944, 3.395, -15.644], [0.024, 3.395, -15.644], [6.582, 10.762, -15.584], [2.662, 10.762, -15.584], [6.554, 8.673, -15.33], [2.633, 8.673, -15.33], [5.268, 4.978, -15.269], [1.348, 4.978, -15.269], [0.01, 1.301, -15.261], [3.93, 1.301, -15.261], [1.965, 1.98, -15.02], [5.886, 1.98, -15.02], [3.29, 5.717, -14.97], [7.21, 5.716, -14.97], [4.564, 9.287, -14.947], [0.643, 9.287, -14.947], [5.682, 7.948, -13.949], [1.762, 7.948, -13.949], [0.345, 4.346, -13.856], [4.266, 4.346, -13.856], [6.834, 0.659, -13.771], [2.913, 0.659, -13.771], [0.925, 0.233, -13.594], [4.845, 0.233, -13.594], [6.159, 3.902, -13.521], [2.238, 3.902, -13.521], [0.084, 2.41, -13.358], [4.005, 2.41, -13.358], [6.543, 9.742, -13.318], [2.623, 9.742, -13.318], [1.474, 6.095, -13.293], [5.395, 6.095, -13.294], [3.659, 7.638, -13.135], [7.579, 7.638, -13.136], [5.932, 1.955, -12.329], [2.012, 1.955, -12.329], [3.44, 5.381, -12.123], [7.36, 5.381, -12.123], [0.458, 9.875, -11.839], [4.379, 9.875, -11.839], [5.736, 7.919, -11.824], [1.815, 7.919, -11.824], [5.978, 1.318, -9.944], [2.058, 1.318, -9.944], [0.1, 11.04, -9.768], [4.021, 11.04, -9.768], [7.764, 5.619, -9.748], [3.843, 5.619, -9.748], [5.816, 6.975, -9.619], [1.895, 6.975, -9.619], [1.979, 2.725, -7.968], [5.9, 2.725, -7.968], [3.929, 4.101, -7.901], [0.008, 4.101, -7.901], [7.842, 9.729, -7.779], [3.922, 9.729, -7.779], [5.87, 8.375, -7.736], [1.95, 8.375, -7.735], [-0.007, 0.043, -5.854], [0.012, 5.506, -5.912], [3.914, 0.043, -5.854], [3.933, 5.506, -5.912], [5.894, 6.9, -5.858], [5.876, 1.419, -5.918], [1.973, 6.9, -5.858], [1.956, 1.419, -5.918], [1.96, 2.772, -3.921], [1.96, 8.317, -3.921], [5.881, 2.772, -3.921], [5.881, 8.317, -3.921], [0.0, 9.703, -3.921], [0.0, 4.158, -3.921], [3.921, 9.703, -3.921], [3.921, 4.158, -3.921], [3.921, 5.545, -1.96], [3.921, 0.0, -1.96], [0.0, 5.545, -1.96], [0.0, 0.0, -1.96], [1.96, 1.386, -1.96], [1.96, 6.931, -1.96], [5.881, 1.386, -1.96], [5.881, 6.931, -1.96], [5.881, 8.317, 0.0], [5.881, 2.772, 0.0], [1.96, 8.317, 0.0], [1.96, 2.772, 0.0], [3.921, 4.158, 0.0], [3.921, 9.703, 0.0], [0.0, 4.158, 0.0], [0.0, 9.703, 0.0], [0.0, 0.0, 1.96], [0.0, 5.545, 1.96], [3.921, 0.0, 1.96], [3.921, 5.545, 1.96], [5.881, 6.931, 1.96], [5.881, 1.386, 1.96], [1.96, 6.931, 1.96], [1.96, 1.386, 1.96], [1.96, 2.772, 3.921], [1.96, 8.317, 3.921], [5.881, 2.772, 3.921], [5.881, 8.317, 3.921], [0.0, 9.703, 3.921], [0.0, 4.158, 3.921], [3.921, 9.703, 3.921], [3.921, 4.158, 3.921], [3.917, 5.594, 5.841], [3.921, -0.037, 5.908], [-0.004, 5.568, 5.856], [-0.012, -0.016, 5.896], [1.967, 1.356, 5.871], [1.952, 6.965, 5.918], [5.865, 1.375, 5.883], [5.884, 6.967, 5.926], [0.003, 4.105, 7.742], [3.899, 4.21, 7.767], [-0.006, 9.699, 7.878], [3.916, 9.676, 7.904], [1.989, 2.781, 7.798], [5.84, 2.803, 7.819], [1.948, 8.31, 7.943], [5.885, 8.303, 7.964], [-0.012, 5.538, 9.622], [3.834, 5.641, 9.688], [7.846, 0.137, 9.714], [5.84, 1.425, 9.771], [1.991, 1.436, 9.77], [3.93, 11.078, 9.849], [5.891, 6.888, 9.943], [1.84, 7.023, 9.996], [4.043, 4.23, 11.592], [0.179, 4.318, 11.646], [0.369, 10.295, 11.873], [1.57, 2.39, 11.972], [5.483, 2.364, 11.982], [4.28, 10.033, 12.042], [0.446, 8.042, 12.036], [6.14, 7.104, 12.47], [2.397, 7.136, 12.699], [2.245, 4.444, 13.13], [6.206, 4.428, 13.136], [6.322, 9.461, 13.128], [2.238, 9.563, 13.157], [4.35, 5.893, 13.22], [3.404, 2.257, 13.213], [7.325, 2.278, 13.211], [0.448, 6.07, 13.362], [5.217, 0.655, 13.48], [1.275, 0.712, 13.489], [4.224, 8.146, 13.571], [3.207, 0.238, 13.633], [7.148, 0.226, 13.624], [4.172, 4.068, 13.86], [0.259, 4.133, 13.864], [7.552, 7.985, 13.969], [0.21, 9.878, 14.789], [5.347, 2.719, 14.826], [1.423, 2.749, 14.83], [2.642, 6.344, 14.885], [6.492, 6.352, 14.886], [4.111, 10.055, 14.9], [2.142, 10.622, 15.064], [6.096, 10.631, 15.078], [0.666, 7.079, 15.256], [4.58, 7.053, 15.275], [7.279, 3.315, 15.23], [3.358, 3.311, 15.254], [5.98, 8.596, 15.468], [7.278, 1.201, 15.446], [3.316, 1.228, 15.467], [2.104, 8.591, 15.512], [4.615, 4.969, 15.563], [0.712, 4.997, 15.566], [6.35, 2.595, 16.616], [7.608, 6.314, 16.684], [1.19, 10.01, 16.598], [2.418, 2.604, 16.632], [3.696, 6.314, 16.69], [5.115, 10.015, 16.629], [5.282, 0.872, 17.006], [6.556, 4.555, 17.04], [0.069, 8.273, 17.037], [1.358, 0.866, 17.02], [2.639, 4.556, 17.057], [4.004, 8.279, 17.024], [4.443, 3.06, 17.215], [5.743, 6.76, 17.267], [7.096, 10.468, 17.156], [0.518, 3.063, 17.204], [1.823, 6.762, 17.265], [3.174, 10.472, 17.223], [3.362, 1.33, 17.582], [4.645, 5.014, 17.637], [6.009, 8.726, 17.596], [7.283, 1.32, 17.576], [0.721, 5.015, 17.636], [2.088, 8.724, 17.595], [6.391, 2.698, 18.744], [7.691, 6.4, 18.784], [1.176, 10.092, 18.726], [2.464, 2.696, 18.752], [3.771, 6.403, 18.784], [5.12, 10.101, 18.736], [6.415, 0.6, 19.055], [7.715, 4.276, 19.081], [1.201, 7.98, 19.063], [2.492, 0.585, 19.044], [3.792, 4.276, 19.08], [5.122, 7.982, 19.063], [4.425, 1.307, 19.357], [5.73, 5.009, 19.383], [7.057, 8.708, 19.374], [0.501, 1.306, 19.359], [1.809, 5.012, 19.385], [3.138, 8.714, 19.369], [6.73, 3.717, 20.528], [0.21, 7.417, 20.54], [1.508, 11.107, 20.507], [2.808, 3.717, 20.53], [4.13, 7.421, 20.537], [5.429, 11.11, 20.513], [4.722, 3.268, 20.874], [6.043, 6.969, 20.892], [7.343, 10.665, 20.881], [0.802, 3.268, 20.874], [2.124, 6.971, 20.892], [3.423, 10.666, 20.881], [6.528, 1.769, 21.102], [7.845, 5.469, 21.138], [1.307, 9.162, 21.093], [2.607, 1.769, 21.104], [3.924, 5.469, 21.136], [5.228, 9.162, 21.097], [4.521, 1.322, 21.463], [5.835, 5.019, 21.483], [7.14, 8.718, 21.481], [0.601, 1.321, 21.463], [1.915, 5.02, 21.484], [3.219, 8.719, 21.479], [6.837, 3.725, 22.628], [0.313, 7.437, 22.642], [1.604, 11.118, 22.614], [2.916, 3.726, 22.629], [4.233, 7.437, 22.642], [5.524, 11.12, 22.615], [4.854, 4.458, 22.942], [6.164, 8.152, 22.954], [7.458, 0.764, 22.929], [0.933, 4.458, 22.942], [2.244, 8.153, 22.953], [3.536, 0.765, 22.929], [4.876, 2.337, 23.234], [6.188, 6.042, 23.251], [7.482, 9.738, 23.242], [0.956, 2.336, 23.234], [2.268, 6.043, 23.252], [3.562, 9.738, 23.242], [7.914, 3.715, 24.382], [1.38, 7.41, 24.418], [2.669, 11.117, 24.38], [3.994, 3.715, 24.383], [5.301, 7.41, 24.418], [6.59, 11.117, 24.381], [6.824, 1.981, 24.759], [0.29, 5.675, 24.772], [1.589, 9.362, 24.76], [2.903, 1.981, 24.759], [4.21, 5.675, 24.772], [5.51, 9.362, 24.76], [6.002, 4.176, 24.972], [7.312, 7.874, 25.003], [0.764, 0.473, 24.959], [2.081, 4.176, 24.972], [3.392, 7.874, 25.003], [4.685, 0.473, 24.96], [4.929, 2.416, 25.357], [6.231, 6.129, 25.37], [7.511, 9.83, 25.347], [1.008, 2.415, 25.357], [2.31, 6.129, 25.37], [3.59, 9.831, 25.347]]}, "structure_relaxed_in_r2scan": {"lattice_angstrom": [[7.841, 0.0, 0.0], [0.0, 11.089, 0.0], [-1.255, -3.255, 42.1]], "species": ["Ni", "Ni", "Ni", "Ni", "Ni", "Ni", "B", "B", "B", "B", "B", "B", "Ni", "Ni", "Ni", "Ni", "Ni", "Ni", "B", "B", "B", "B", "B", "B", "Ni", "Ni", "Ni", "Ni", "Ni", "Ni", "Ni", "Ni", "Ni", "Ni", "Ni", "Ni", "Si", "Si", "Ge", "Ge", "Ge", "Ge", "Si", "Si", "Ge", "Ge", "Si", "Si", "Si", "Si", "Ge", "Ge", "Si", "Si", "Ge", "Ge", "Ge", "Ge", "Si", "Si", "Si", "Si", "Si", "Si", "Ge", "Ge", "Ge", "Ge", "Si", "Si", "Si", "Si", "Ge", "Ge", "Ge", "Ge", "Si", "Si", "Si", "Si", "Ge", "Ge", "Ge", "Ge", "Si", "Si", "Si", "Si", "Ge", "Ge", "Ge", "Ge", "Si", "Si", "Si", "Si", "Ge", "Ge", "Ge", "Ge", "Si", "Si", "Si", "Si", "Ge", "Ge", "Ge", "Ge", "Si", "Si", "Si", "Si", "Ge", "Ge", "Ge", "Ge", "Ge", "Ge", "Ge", "Ge", "Si", "Si", "Si", "Si", "Si", "Si", "Si", "Ge", "Ge", "Si", "Ge", "Ge", "Ge", "Ge", "Ge", "Si", "Si", "Ge", "Ni", "Si", "Si", "Ni", "Ni", "Ni", "Ni", "Ni", "Ni", "Ni", "Ni", "Ni", "Ni", "Ni", "B", "B", "B", "B", "B", "Ni", "Ni", "Ni", "Ni", "Ni", "Ni", "B", "B", "B", "B", "B", "B", "Ni", "Ni", "Ni", "Ni", "Ni", "Ni", "B", "B", "B", "B", "B", "B", "Ni", "Ni", "Ni", "Ni", "Ni", "Ni", "Ni", "Ni", "Ni", "Ni", "Ni", "Ni", "B", "B", "B", "B", "B", "B", "Ni", "Ni", "Ni", "Ni", "Ni", "Ni", "B", "B", "B", "B", "B", "B", "Ni", "Ni", "Ni", "Ni", "Ni", "Ni", "B", "B", "B", "B", "B", "B", "Ni", "Ni", "Ni", "Ni", "Ni", "Ni", "Ni", "Ni", "Ni", "Ni", "Ni", "Ni", "B", "B", "B", "B", "B", "B", "Ni", "Ni", "Ni", "Ni", "Ni", "Ni", "B", "B", "B", "B", "B", "B", "Ni", "Ni", "Ni", "Ni", "Ni", "Ni", "B", "B", "B", "B", "B", "B", "Ni", "Ni", "Ni", "Ni", "Ni", "Ni", "Ni", "Ni", "Ni", "Ni", "Ni", "Ni", "B", "B", "B", "B", "B", "B"], "cartesian_positions_angstrom": [[1.321, 7.042, -15.642], [5.242, 7.043, -15.642], [3.936, 3.4, -15.642], [0.016, 3.401, -15.642], [6.571, 10.765, -15.581], [2.651, 10.766, -15.58], [6.544, 8.686, -15.333], [2.623, 8.687, -15.333], [5.254, 4.976, -15.265], [1.334, 4.976, -15.264], [-0.004, 1.302, -15.268], [3.916, 1.303, -15.267], [1.955, 1.992, -15.009], [5.875, 1.992, -15.009], [3.273, 5.718, -14.965], [7.194, 5.718, -14.964], [4.565, 9.295, -14.926], [0.644, 9.295, -14.925], [5.69, 7.949, -13.94], [1.769, 7.949, -13.941], [0.337, 4.341, -13.846], [4.258, 4.34, -13.847], [6.824, 0.66, -13.765], [2.903, 0.661, -13.764], [0.914, 0.259, -13.585], [4.835, 0.259, -13.586], [6.155, 3.926, -13.495], [2.235, 3.926, -13.496], [0.059, 2.408, -13.359], [3.98, 2.408, -13.358], [6.52, 9.755, -13.314], [2.6, 9.755, -13.314], [1.465, 6.103, -13.279], [5.385, 6.102, -13.279], [3.653, 7.655, -13.106], [7.573, 7.656, -13.106], [5.909, 1.975, -12.321], [1.988, 1.976, -12.321], [3.446, 5.389, -12.114], [7.367, 5.39, -12.115], [0.471, 9.845, -11.867], [4.392, 9.845, -11.867], [5.74, 7.888, -11.804], [1.82, 7.888, -11.804], [5.972, 1.332, -9.943], [2.051, 1.332, -9.942], [0.098, 11.033, -9.793], [4.019, 11.033, -9.793], [7.775, 5.604, -9.729], [3.855, 5.604, -9.729], [5.828, 6.966, -9.602], [1.907, 6.966, -9.602], [1.985, 2.719, -7.948], [5.906, 2.719, -7.948], [3.935, 4.091, -7.889], [0.015, 4.091, -7.889], [7.844, 9.736, -7.79], [3.924, 9.736, -7.79], [5.875, 8.382, -7.731], [1.954, 8.382, -7.731], [-0.005, 0.035, -5.858], [0.014, 5.507, -5.912], [3.915, 0.036, -5.858], [3.935, 5.507, -5.912], [5.893, 6.902, -5.86], [5.878, 1.409, -5.909], [1.973, 6.902, -5.86], [1.957, 1.41, -5.909], [1.96, 2.772, -3.921], [1.96, 8.317, -3.921], [5.881, 2.772, -3.921], [5.881, 8.317, -3.921], [0.0, 9.703, -3.921], [0.0, 4.158, -3.921], [3.921, 9.703, -3.921], [3.921, 4.158, -3.921], [3.921, 5.545, -1.96], [3.921, 0.0, -1.96], [0.0, 5.545, -1.96], [0.0, 0.0, -1.96], [1.96, 1.386, -1.96], [1.96, 6.931, -1.96], [5.881, 1.386, -1.96], [5.881, 6.931, -1.96], [5.881, 8.317, 0.0], [5.881, 2.772, 0.0], [1.96, 8.317, 0.0], [1.96, 2.772, 0.0], [3.921, 4.158, 0.0], [3.921, 9.703, 0.0], [0.0, 4.158, 0.0], [0.0, 9.703, 0.0], [0.0, 0.0, 1.96], [0.0, 5.545, 1.96], [3.921, 0.0, 1.96], [3.921, 5.545, 1.96], [5.881, 6.931, 1.96], [5.881, 1.386, 1.96], [1.96, 6.931, 1.96], [1.96, 1.386, 1.96], [1.96, 2.772, 3.921], [1.96, 8.317, 3.921], [5.881, 2.772, 3.921], [5.881, 8.317, 3.921], [0.0, 9.703, 3.921], [0.0, 4.158, 3.921], [3.921, 9.703, 3.921], [3.921, 4.158, 3.921], [3.922, 5.592, 5.838], [3.922, -0.035, 5.905], [-0.001, 5.56, 5.86], [-0.011, -0.015, 5.894], [1.967, 1.353, 5.873], [1.952, 6.959, 5.913], [5.865, 1.373, 5.884], [5.888, 6.964, 5.926], [0.01, 4.092, 7.743], [3.907, 4.201, 7.753], [-0.006, 9.696, 7.872], [3.915, 9.671, 7.894], [2.0, 2.777, 7.796], [5.846, 2.793, 7.822], [1.948, 8.304, 7.931], [5.886, 8.298, 7.964], [-0.005, 5.526, 9.604], [3.825, 5.618, 9.665], [7.862, 0.138, 9.708], [5.847, 1.432, 9.792], [2.002, 1.455, 9.786], [3.937, 11.07, 9.841], [5.889, 6.858, 9.942], [1.845, 7.012, 9.992], [4.055, 4.224, 11.585], [0.197, 4.35, 11.659], [0.359, 10.291, 11.862], [1.559, 2.396, 11.99], [5.48, 2.37, 12.005], [4.273, 10.046, 12.054], [0.456, 8.046, 12.051], [6.16, 7.094, 12.456], [2.422, 7.165, 12.676], [2.245, 4.423, 13.107], [6.218, 4.429, 13.134], [6.328, 9.467, 13.129], [2.23, 9.565, 13.176], [4.344, 5.9, 13.202], [3.405, 2.226, 13.228], [7.33, 2.264, 13.225], [0.486, 6.1, 13.397], [5.237, 0.63, 13.479], [1.288, 0.702, 13.482], [4.256, 8.15, 13.541], [3.209, 0.234, 13.66], [7.169, 0.225, 13.629], [4.173, 4.072, 13.838], [0.269, 4.136, 13.855], [7.578, 8.003, 13.979], [0.213, 9.886, 14.799], [5.342, 2.712, 14.804], [1.421, 2.745, 14.821], [2.658, 6.338, 14.872], [6.502, 6.356, 14.877], [4.12, 10.049, 14.92], [2.155, 10.628, 15.087], [6.108, 10.63, 15.107], [0.688, 7.071, 15.271], [4.591, 7.061, 15.258], [7.281, 3.312, 15.221], [3.37, 3.307, 15.241], [5.996, 8.596, 15.478], [7.279, 1.199, 15.455], [3.333, 1.231, 15.483], [2.11, 8.582, 15.518], [4.639, 4.968, 15.551], [0.72, 4.995, 15.566], [6.339, 2.608, 16.609], [7.592, 6.317, 16.686], [1.18, 10.015, 16.599], [2.412, 2.618, 16.629], [3.686, 6.319, 16.677], [5.106, 10.022, 16.645], [5.292, 0.878, 17.046], [6.566, 4.561, 17.063], [0.068, 8.275, 17.047], [1.365, 0.872, 17.038], [2.647, 4.567, 17.071], [4.007, 8.287, 17.024], [4.43, 3.062, 17.188], [5.724, 6.757, 17.245], [7.087, 10.463, 17.157], [0.506, 3.06, 17.175], [1.805, 6.765, 17.239], [3.164, 10.471, 17.226], [3.362, 1.336, 17.575], [4.651, 5.012, 17.624], [6.01, 8.725, 17.594], [7.285, 1.326, 17.567], [0.727, 5.012, 17.632], [2.091, 8.725, 17.591], [6.38, 2.712, 18.742], [7.681, 6.408, 18.781], [1.165, 10.098, 18.728], [2.45, 2.711, 18.747], [3.761, 6.417, 18.769], [5.107, 10.103, 18.744], [6.397, 0.621, 19.051], [7.701, 4.293, 19.077], [1.187, 7.992, 19.059], [2.478, 0.606, 19.042], [3.778, 4.295, 19.072], [5.114, 7.991, 19.067], [4.416, 1.324, 19.357], [5.719, 5.026, 19.386], [7.052, 8.716, 19.376], [0.494, 1.318, 19.353], [1.804, 5.028, 19.386], [3.131, 8.724, 19.367], [6.729, 3.71, 20.527], [0.212, 7.406, 20.542], [1.506, 11.1, 20.51], [2.81, 3.708, 20.528], [4.129, 7.408, 20.54], [5.426, 11.105, 20.517], [4.73, 3.282, 20.888], [6.05, 6.981, 20.911], [7.35, 10.677, 20.889], [0.809, 3.281, 20.885], [2.132, 6.981, 20.909], [3.428, 10.677, 20.893], [6.52, 1.762, 21.087], [7.836, 5.459, 21.124], [1.297, 9.152, 21.078], [2.598, 1.76, 21.088], [3.913, 5.458, 21.119], [5.218, 9.153, 21.083], [4.52, 1.334, 21.457], [5.832, 5.03, 21.478], [7.139, 8.728, 21.474], [0.6, 1.333, 21.453], [1.912, 5.03, 21.478], [3.219, 8.728, 21.473], [6.837, 3.713, 22.623], [0.312, 7.425, 22.641], [1.606, 11.107, 22.609], [2.916, 3.713, 22.623], [4.233, 7.424, 22.64], [5.528, 11.11, 22.611], [4.86, 4.447, 22.938], [6.171, 8.138, 22.949], [7.468, 0.751, 22.922], [0.939, 4.448, 22.938], [2.252, 8.138, 22.949], [3.546, 0.753, 22.923], [4.881, 2.334, 23.231], [6.198, 6.032, 23.249], [7.488, 9.734, 23.234], [0.96, 2.331, 23.23], [2.277, 6.032, 23.249], [3.569, 9.734, 23.235], [7.902, 3.722, 24.383], [1.375, 7.41, 24.421], [2.659, 11.118, 24.381], [3.98, 3.722, 24.384], [5.296, 7.409, 24.421], [6.58, 11.118, 24.382], [6.83, 1.987, 24.762], [0.294, 5.679, 24.794], [1.591, 9.366, 24.76], [2.91, 1.987, 24.762], [4.215, 5.679, 24.794], [5.512, 9.366, 24.76], [5.979, 4.168, 24.947], [7.296, 7.872, 24.98], [0.748, 0.471, 24.935], [2.058, 4.169, 24.948], [3.375, 7.872, 24.978], [4.668, 0.47, 24.936], [4.93, 2.406, 25.352], [6.233, 6.122, 25.366], [7.511, 9.828, 25.334], [1.008, 2.406, 25.351], [2.313, 6.122, 25.365], [3.591, 9.828, 25.334]]}}], "notes_on_the_results": {"notes": ["the search could add or remove atoms at the chemical potentials given, as if from a reservoir, and the interface energy includes what that gained; had the two crystals been their only source, with pure elements left over, the same cells would give 1.07 J/m², or less if those elements reacted in turn"]}, "run_times": ["structure search with the learned potential PET-MAD, 3 runs (246 to 291 atoms): 1,162 to 1,862 s each on 16 vCPUs (Intel Xeon).", "r²SCAN relaxation in our DFT code, 2 runs (283 to 291 atoms): 362 to 407 s each on 60 vCPUs (AMD EPYC).", "r²SCAN single point in our DFT code (291 atoms): 923 s on 60 vCPUs (AMD EPYC).", "r²SCAN relaxation in our DFT code (246 atoms): 503 s on 16 vCPUs (Intel Xeon).", "r²SCAN single point in our DFT code, 2 runs (246 to 283 atoms): 138 to 242 s each on 60 vCPUs (AMD EPYC, Intel Xeon)."]}